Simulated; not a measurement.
{"formula": "Li2Ti2CoRhSn2", "space_group": "P-4m2", "property": "band gap", "method": {"name": "HSE06, without phonons or spin–orbit coupling, but for the values that name the coupling", "program": "dft", "known_error": "In our tests on eight compounds of Cr, Fe, Co or Ni without moments, HSE06's gap was always wider than the measured one, by 0.5 to 2.3 eV, about as much as it lay above plain r²SCAN's."}, "notes": ["In our tests on eight semiconductors of Ru or Ir, HSE06's gaps were 0.3 eV wider than measured on average, and r²SCAN's were the nearer in six.", "HSE06's band edges were sought on its k-mesh, at points where the ground state's bands lie at or near their edges, and where its own levels pointed to a narrower gap. So a place that symmetry doesn't fix is usually taken from those bands, and is only rough.", "The change that spin–orbit coupling makes to the gap is from HSE06 made self-consistent with it.", "Coordinates of k are in the reciprocal axes of the conventional cell.", "The remaining notes are on the crystal's structure and ground state.", "r²SCAN puts the magnetic metals Cr, Fe and Co too low in energy beside many of their compounds, so one that has been made can seem unstable, most of all where that element is among its competing phases."], "values": {"band_gap_eV": 1.26, "gap_type": "indirect", "valence_top_at": "R", "conduction_bottom_at": "M", "least_direct_gap_eV": 1.65, "least_direct_gap_at": "near k = (0.21, 0, 0)", "band_gap_with_spin_orbit_eV": 1.26, "least_direct_gap_with_spin_orbit_eV": 1.61}, "structure": {"cell": {"a": 4.352, "c": 6.193}, "sites": [["Li", "1a", 0, 0, 0], ["Li", "1c", 0.5, 0.5, 0.5], ["Ti", "2g", 0, 0.5, 0.2435], ["Co", "1b", 0.5, 0.5, 0], ["Rh", "1d", 0, 0, 0.5], ["Sn", "2g", 0, 0.5, 0.7589]], "relaxed_in": "r²SCAN", "starting_structure": "a calculated one from the Open Quantum Materials Database"}, "ground_state": {"method": "r²SCAN", "program": "dft", "energy_above_hull_meV_per_atom": 17, "band_gap_eV": 0.93, "band_gap_with_spin_orbit_eV": 0.93, "magnetic_order": "none"}, "run_times": {"this_property": ["HSE06 single point with band energies, 2 runs (8 atoms): 11 s (32 k-points, bands at 1 k-point) and 18 s (108 k-points, bands at 8 k-points) on 16 vCPUs (Intel Xeon).", "HSE06+SOC single point with band energies (8 atoms, 32 k-points, bands at 1 k-point): 79 s on 16 vCPUs (Intel Xeon).", "Together these used 29 vCPU-minutes."]}}